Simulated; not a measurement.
{"formula": "FrNa2NbSe4", "space_group": "I-42m", "property": "electric field gradients and quadrupole couplings", "method": {"name": "r²SCAN+rVV10", "program": "dft", "known_error": "In our tests on 74 crystals, 83 quadrupole couplings of various elements lay typically 10% from the measured ones, and within 25% four times in five, though small ones can be far off."}, "notes": ["The gradients are for atoms at rest. Vzz is the tensor's principal value of largest size. A coupling is the size of eQVzz/h, for the isotope's tabulated quadrupole moment Q (Stone, IAEA, INDC(NDS)-0833, 2021).", "We haven't compared a gradient at Fr with measurement, so the known error doesn't cover it.", "The values leave out spin–orbit coupling.", "The remaining notes are on the crystal's structure and ground state.", "Nearly all the compounds of Fr from which the hull is built are copies of like elements' compounds, so a missing competing phase is likelier than usual.", "The gap in r²SCAN+rVV10 is typically 20 to 30% too narrow, by our tests."], "caution": "Some of these results are doubtful; see the notes after them.", "values": {"sites": {"Fr": {"Vzz_1e21_V_per_m2": -5.3, "asymmetry": 0.0}, "Na": {"Vzz_1e21_V_per_m2": 1.18, "asymmetry": 0.0, "Vzz_axis": "along c", "isotope": "23Na", "quadrupole_coupling_size_MHz": 2.96, "highest_NQR_line_MHz": 1.48}, "Nb": {"Vzz_1e21_V_per_m2": -2.12, "asymmetry": 0.0, "isotope": "93Nb", "quadrupole_coupling_size_MHz": 16.4, "highest_NQR_line_MHz": 2.74}, "Se": {"Vzz_1e21_V_per_m2": 1.79, "asymmetry": 0.82}}}, "structure": {"cell": {"a": 7.569, "c": 9.253}, "sites": [["Fr", "2a", 0, 0, 0], ["Na", "4d", 0, 0.5, 0.25], ["Nb", "2b", 0, 0, 0.5], ["Se", "8i", 0.1836, 0.1836, 0.35]], "relaxed_in": "r²SCAN+rVV10", "starting_structure": "a guess, made by putting other elements into another crystal's structure, with its cell estimated from like compounds, by learned potentials and a fit to DFT's volumes"}, "ground_state": {"method": "r²SCAN+rVV10", "program": "dft", "energy_above_hull_meV_per_atom": 34, "magnetic_order": "none"}, "notes_on_the_results": {"notes": ["Where the asymmetry is near 1, Vzz's sign and axis say little."]}, "run_times": {"this_property": ["r²SCAN+rVV10 single point with electric field gradients (8 atoms, 144 k-points): 39 s on 4 vCPUs (Intel Xeon)."]}}